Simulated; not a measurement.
{"formula": "Si2CN4", "space_group": "Aea2", "property": "a dopant's or impurity's charge states, levels and formation energy", "of": {"defect": "Pb on Si's site"}, "series": ["Guests on Si's site in Si2CN4 (Aea2)", "Pb on Si's site in different crystals"], "results": {"r²SCAN": {"method": {"name": "r²SCAN supercell at one k-point, searched from several starting structures in PBEsol, corrected for its size, and set against HSE06's band edges, with the energies of the states that are stable or nearly so from a larger supercell of 168 atoms", "program": "VASP 6.6.1 for the supercells and the alignment of the band edges, and our DFT code for the host's permittivities, gap in HSE06 and competing phases, with our own scripts for the search, the relaxations and the size correction", "known_error": "As it's run here, against 16 measured levels of s and p elements on a site (12 in Si or Ge), this method was 0.09 eV off on average, or 7% of the gap (34% at worst), where guessing mid-gap is 31% off. That passed our mark. It gave no value for 2 more. The tests of the method as it's run here weren't blind: the calculation, and our rules for which values count, were refined after results on those cases had been seen, though nothing was fitted to them. Formation energies were checked only for 8 interstitial 3d metals in Si, and were 0.43 eV (16%) from measured ones on average, and mostly too low.", "formation_energies": "They are VASP's, all lowered by 0.03 eV, which is our DFT code's difference from it on single points at a charge of −2, each with its own elements. That is because VASP's PAW files here are lighter."}, "values": {"host_band_gap_in_HSE06_eV": 5.77, "stable_charges": [0, -1, -2], "transition_levels": [{"charges": "0/-1", "above_valence_band_eV": 2.42, "below_conduction_band_eV": 3.35}, {"charges": "-1/-2", "above_valence_band_eV": 2.53, "below_conduction_band_eV": 3.25}], "formation_energy_with_fermi_level_at_valence_band_top_eV": {"0": 3.43, "-1": 5.85, "-2": 8.38}, "formation_energy_with_fermi_level_in_mid_gap_eV": 2.6, "growth_for_these_energies": {"chemical_potentials_from_elements_at_0_K_eV": {"Pb": 0.0, "Si": -2.98}, "in_equilibrium_with": ["the phases into which the crystal would decompose, in its place", "elemental Pb", "solid Si₃N₄ from the Materials Project"]}, "unpaired_electrons": {"0": 0, "-1": 1, "-2": 0}, "capture_of_a_carrier": {"charge_before": -1, "captures": "electron", "zero_phonon_line_eV": 3.25, "relaxation_energy_eV": 1.1, "mean_phonon_energy_meV": 82, "huang_rhys_factor": null, "classical_barrier_to_nonradiative_capture_eV": 1.04, "emission_peak_if_radiative_eV": 2.14, "emission_width_at_300_K_eV": 0.74}}, "bader_charges": {"method": "Bader's partition of r²SCAN's density in our DFT code, on VASP's structures and spins, in units of e. They are usually much smaller than formal charges.", "by_the_cell's_charge": {"0": {"guest": 1.81, "atom_that_it_replaces": 3.25, "nearest_neighbours": [{"element": "N", "count": 4, "mean_charge": -1.88, "in_the_perfect_crystal": -2.26}]}, "−1": {"guest": 1.42, "atom_that_it_replaces": 3.25, "nearest_neighbours": [{"element": "N", "count": 4, "mean_charge": -1.94, "in_the_perfect_crystal": -2.26}]}, "−2": {"guest": 1.24, "atom_that_it_replaces": 3.25, "nearest_neighbours": [{"element": "N", "count": 3, "mean_charge": -2.25, "in_the_perfect_crystal": -2.41}]}}}, "second_code": {"method": "Our DFT code repeated the stable states in r²SCAN as single points on VASP's structures and spins, with its own PAW files and its own energies of the elements. It then searched each for a lower electronic state, with the spin free and the atoms held. The structures, the band edges, any change in a larger supercell and any hydrogen-like estimate are taken from the first calculation, so those aren't checked. For a localised carrier only the closed shell at its structure was repeated, since its energy is taken from that.", "levels_above_valence_band": {"(0/−1)": {"VASP_eV": 2.42, "dft_eV": 2.43, "difference_as_percent_of_the_gap": 0.2}, "(−1/−2)": {"VASP_eV": 2.53, "dft_eV": 2.51, "difference_as_percent_of_the_gap": -0.3}}, "formation_energy_from_the_elements_in_mid_gap": {"VASP_eV": 5.6, "dft_eV": 5.58, "difference_as_percent": -0.4}, "search_by_charge": {"0": "It found no state more than 0.05 eV lower.", "−1": "It found no state more than 0.05 eV lower.", "−2": "It found no state more than 0.05 eV lower."}}, "g0w0": {"method": "Our DFT code ran G₀W₀ from r²SCAN, without spin–orbit coupling, on the host's own cell, with a k-mesh of 3×3×3, and on the defect's closed shells, with the supercell's 84 sites and one k-point. A closed shell's quasiparticle gives the level with the atoms held, and our own code corrects that for the cell's size, taking its charge as a point. VASP's energy of the relaxation that follows is added where an electron leaves, and subtracted where one arrives. A level that takes several electrons at once is the mean of its steps. These levels weren't converged in the cell's size or checked against measurements, and a d or f level can depend strongly on the functional from which G₀W₀ starts.", "host's_gap_eV": 7.07, "levels": {"(0/−1)": {"r²SCAN's_level_as_percent_of_HSE06's_gap": 42, "G₀W₀'s_level_above_its_valence_band_eV": 2.97, "as_percent_of_its_gap": 42, "steps": [{"from_charge": 0, "to_charge": -1, "G₀W₀'s_level_with_the_atoms_held_eV": 4.51, "r²SCAN's_relaxation_energy_eV": 1.56, "change_in_a_larger_supercell_eV": 0.01}]}, "(−1/−2)": {"r²SCAN's_level_as_percent_of_HSE06's_gap": 44, "G₀W₀'s_level_above_its_valence_band_eV": 2.94, "as_percent_of_its_gap": 42, "steps": [{"from_charge": -2, "to_charge": -1, "G₀W₀'s_level_with_the_atoms_held_eV": 2.11, "r²SCAN's_relaxation_energy_eV": 0.76, "change_in_a_larger_supercell_eV": 0.07}]}}}}, "HSE06": {"method": {"name": "HSE06 supercell at one k-point, with the atoms relaxed from where r²SCAN left them after a search in PBEsol, and corrected for its size, with r²SCAN's changes of energy in a larger supercell of 168 atoms", "program": "Our DFT code, after the semilocal runs in VASP 6.6.1, with our own scripts for the search, the relaxations and the size correction", "known_error": "As it's run here, against 18 measured levels of s and p elements on a site (13 in Si or Ge), this method was 0.08 eV off on average, or 9% of the gap (36% at worst), and mostly too high, where guessing mid-gap is 32% off. That passed our mark. The tests of the method as it's run here weren't blind: the calculation, and our rules for which values count, were refined after results on those cases had been seen, though nothing was fitted to them."}, "values": {"stable_charges": null, "transition_levels": null}}, "DD-RSH-CAM": {"method": {"name": "DD-RSH-CAM supercell at one k-point, with the atoms relaxed from where r²SCAN left them after a search in PBEsol, and corrected for its size, with r²SCAN's changes of energy in a larger supercell of 168 atoms", "program": "Our DFT code, after the semilocal runs in VASP 6.6.1, with our own scripts for the search, the relaxations and the size correction", "known_error": "As it's run here, against 16 measured levels of s and p elements on a site (13 in Si or Ge), this method was 0.10 eV off on average, or 10% of the gap (42% at worst), and mostly too high, where guessing mid-gap is 31% off. That passed our mark. It gave no value for 2 more. The tests of the method as it's run here weren't blind: the calculation, and our rules for which values count, were refined after results on those cases had been seen, though nothing was fitted to them."}, "values": {"host_band_gap_eV": 7.46, "stable_charges": null, "transition_levels": [{"charges": "+1/0", "above_valence_band_eV": null, "below_conduction_band_eV": null}, {"charges": "0/-2", "above_valence_band_eV": 3.62, "below_conduction_band_eV": 3.84}]}}}, "formation_energy_from_the_elements_in_mid_gap": {"about": "The guest comes from its element at 0 K, and any atom that it replaces returns to its own, so no compound limits their chemical potentials. The Fermi level is in the middle of HSE06's gap, and each method has its own lowest charge there. The elements have r²SCAN's structures and magnetic orders in each method, but for weak moments and moves worth under 0.05 eV, and any change that r²SCAN found in a larger supercell is added in each. Unless it's noted otherwise, the r²SCAN and rev-vdW-DF2 values are VASP's, shifted by our DFT code's difference from it on single points in r²SCAN. The HSE06 value comes from the same code and supercells as its levels, with no dispersion forces. The rev-vdW-DF2 value comes from single points in VASP on r²SCAN's structures and spins, at each charge within 0.5 eV of the lowest in r²SCAN. HSE06's and rev-vdW-DF2's formation energies haven't been checked against measurements.", "r²SCAN": {"program": "VASP, shifted towards our DFT code", "charge": -2, "energy_eV": 5.58}, "HSE06": {"no_value": "It isn't settled in this method."}, "rev-vdW-DF2": {"program": "VASP, shifted towards our DFT code", "charge": -2, "energy_eV": 5.1}, "agreement": {"on_the_sign": "they agree", "spread_eV": 0.48, "spread_as_percent_of_the_mean_size": 9}}, "explaining_quantities": {"about": "These are for the first supercell, and the charges that came out stable, except those whose energy is only an estimate. Each functional relaxes from the last one's structure, and stops once it's predicted to gain under 8 meV more (16 in r²SCAN, after its first step), so distances may be a few hundredths of an Å off its own minimum, or still the last one's. One k-point can split bonds that should be equal, by as much as 6% for a soft centre in a narrow gap, and so a splitting of that size doesn't show a real distortion. A guest's move off its site may be false too. Orbitals are Kohn–Sham ones at the supercell's one k-point, which misses the band edges, and count from that functional's own valence-band top with no correction for the cell's charge, so they aren't transition levels. The nearest atoms needn't all be bonded.", "host_band_edges_on_r²SCAN's_structure_with_the_mean_potentials_aligned": {"r²SCAN": {"valence_band_top_eV": 0.0, "conduction_band_bottom_eV": 4.94}, "HSE06": {"valence_band_top_eV": -0.61, "conduction_band_bottom_eV": 5.17}}, "host_static_permittivity_in_r²SCAN_principal_values": [5.0, 5.1, 8.9], "r²SCAN": {"moments_and_shares": "within VASP's atomic spheres", "nearest_atoms_of_the_replaced_atom_Å": {"N": [1.69, 1.72, 1.73, 1.73]}, "by_charge": {"+1": {"is_settled": false, "nearest_atoms_Å": {"N": [2.07, 2.09, 2.12, 2.23]}, "guest_off_its_site_Å": 0.55, "largest_move_of_a_host_atom_Å": 1.13, "percent_of_the_trapped_carrier_on_the_guest": 1}, "0": {"nearest_atoms_Å": {"N": [2.09, 2.1, 2.12, 2.13]}, "guest_off_its_site_Å": 0.41, "largest_move_of_a_host_atom_Å": 1.08, "the_cell's_moment_μB": 0, "highest_filled_orbital": {"eV": -0.03, "percent_on_the_guest": 0}, "lowest_empty_orbital": {"eV": 2.52, "percent_on_the_guest": 35}}, "-1": {"nearest_atoms_Å": {"N": [2.23, 2.24, 2.25, 2.41]}, "guest_off_its_site_Å": 0.75, "largest_move_of_a_host_atom_Å": 1.7, "the_cell's_moment_μB": 1, "moment_on_the_guest_μB": 0.17, "highest_filled_orbital": {"eV": 0.88, "percent_on_the_guest": 29}, "lowest_empty_orbital": {"eV": 1.67, "percent_on_the_guest": 30}}, "-2": {"nearest_atoms_Å": {"N": [2.3, 2.36, 2.36, 2.87], "C": [2.86]}, "guest_off_its_site_Å": 0.96, "largest_move_of_a_host_atom_Å": 2.24, "the_cell's_moment_μB": 0, "highest_filled_orbital": {"eV": 0.95, "percent_on_the_guest": 1}, "lowest_empty_orbital": {"eV": 5.07, "percent_on_the_guest": 10}}}}, "HSE06": {"moments_and_shares": "Hirshfeld's and Voronoi's, in our DFT code", "nearest_atoms_of_the_replaced_atom_Å": {"N": [1.69, 1.72, 1.73, 1.73]}, "by_charge": {"0": {"is_settled": false, "nearest_atoms_Å": {"N": [2.06, 2.07, 2.08, 2.09]}, "guest_off_its_site_Å": 0.35, "largest_move_of_a_host_atom_Å": 0.99, "the_cell's_moment_μB": 0, "highest_filled_orbital": {"eV": -0.06, "percent_on_the_guest": 0}, "lowest_empty_orbital": {"eV": 3.77, "percent_on_the_guest": 31}}, "-2": {"is_settled": false, "nearest_atoms_Å": {"N": [2.29, 2.34, 2.34], "C": [2.86]}, "guest_off_its_site_Å": 0.93, "largest_move_of_a_host_atom_Å": 2.23, "the_cell's_moment_μB": 0, "highest_filled_orbital": {"eV": 0.99, "percent_on_the_guest": 6}, "lowest_empty_orbital": {"eV": 5.93, "percent_on_the_guest": 7}}}}, "DD-RSH-CAM": {"moments_and_shares": "Hirshfeld's and Voronoi's, in our DFT code", "nearest_atoms_of_the_replaced_atom_Å": {"N": [1.69, 1.72, 1.73, 1.73]}, "by_charge": {"+1": {"is_settled": false, "nearest_atoms_Å": {"N": [2.03, 2.03, 2.08, 2.23]}, "guest_off_its_site_Å": 0.5, "largest_move_of_a_host_atom_Å": 1.03, "the_cell's_moment_μB": 1, "moment_on_the_guest_μB": 0.01, "highest_filled_orbital": {"eV": -0.13, "percent_on_the_guest": 0}, "lowest_empty_orbital": {"eV": 3.07, "percent_on_the_guest": 2}}, "0": {"is_settled": false, "nearest_atoms_Å": {"N": [2.05, 2.05, 2.08, 2.08]}, "guest_off_its_site_Å": 0.32, "largest_move_of_a_host_atom_Å": 0.95, "the_cell's_moment_μB": 0, "highest_filled_orbital": {"eV": -0.1, "percent_on_the_guest": 0}, "lowest_empty_orbital": {"eV": 5.51, "percent_on_the_guest": 32}}, "-2": {"is_settled": false, "nearest_atoms_Å": {"N": [2.27, 2.33, 2.33, 2.89]}, "guest_off_its_site_Å": 0.87, "largest_move_of_a_host_atom_Å": 2.23, "the_cell's_moment_μB": 0, "highest_filled_orbital": {"eV": 1.17}, "lowest_empty_orbital": {"eV": 7.54, "percent_on_the_guest": 16}}}}}, "structure": {"host": {"relaxed_in": "r²SCAN", "relaxed_by": "our DFT code", "cell": {"a": 5.467, "b": 13.926, "c": 4.85}, "sites": [["Si", "8b", 0.097, 0.2023, 0], ["C", "4a", 0, 0, 0.0491], ["N", "8b", 0.0282, 0.0856, 0.0553], ["N", "8b", 0.1257, 0.228, 0.6543]], "starting_structure": "a calculated one from the Materials Project"}, "defect_in_r²SCAN": {"supercell_vectors_Å": [[10.935, 0.0, 0.0], [5.467, -6.963, -7.274], [5.467, 6.963, -7.274]], "the_16_nearest_atoms_from_the_guest_by_charge_Å": {"+1, not settled": [["N", 0.44, 0.63, -1.92], ["N", -0.41, -1.6, 1.27], ["N", -0.99, 1.68, 0.84], ["N", 1.95, 0.72, 0.82], ["C", -0.26, -2.71, 0.73], ["Si", -0.73, 1.79, -2.45], ["N", -2.22, 1.46, -1.64], ["Si", -2.49, 1.89, 0.03], ["Si", -0.81, 1.83, 2.52], ["Si", 2.04, 0.35, -2.48], ["Si", 2.02, 0.51, 2.54], ["N", 0.47, 0.86, 3.19], ["N", 2.41, -1.26, -2.13], ["Si", 3.08, 1.74, -0.01], ["N", -3.62, 0.81, 0.76], ["N", -0.06, -3.81, 0.3]], "0": [["N", -0.85, -1.65, 0.97], ["N", 0.33, 0.5, -2.01], ["N", 1.91, 0.49, 0.76], ["N", -1.12, 1.64, 0.76], ["C", -0.55, -2.76, 0.53], ["Si", 1.91, 0.35, 2.45], ["Si", -0.84, 1.64, -2.54], ["Si", -0.93, 1.75, 2.45], ["Si", -2.61, 1.78, -0.07], ["N", -2.34, 1.32, -1.73], ["N", 0.34, 0.75, 3.09], ["Si", 1.92, 0.25, -2.58], ["Si", 2.94, 1.58, -0.06], ["N", 2.36, -1.37, -2.34], ["N", 3.08, 1.23, -1.75], ["N", -3.74, 0.7, 0.68]], "-1": [["N", 0.44, 0.97, -1.96], ["N", -1.01, 1.85, 0.77], ["N", 1.95, 0.82, 0.77], ["N", -0.28, -1.62, 1.77], ["C", -0.21, -2.61, 1.07], ["Si", 2.0, 0.68, 2.44], ["Si", -2.47, 2.09, -0.03], ["Si", -0.81, 2.03, 2.42], ["Si", 1.97, 0.63, -2.54], ["Si", -0.75, 2.02, -2.49], ["N", -2.27, 1.7, -1.71], ["N", 0.46, 1.1, 3.15], ["N", 2.34, -1.01, -2.26], ["Si", 2.98, 1.89, -0.03], ["N", -0.08, -3.54, 0.28], ["N", -3.66, 1.04, 0.7]], "-2": [["N", 0.49, 1.25, -1.87], ["N", 1.98, 1.0, 0.81], ["N", -0.96, 2.0, 0.81], ["C", -0.21, -2.51, 1.37], ["N", -0.2, -1.74, 2.28], ["N", -0.21, -3.17, 0.29], ["N", 2.31, -0.79, -2.17], ["Si", 1.98, 0.86, -2.47], ["Si", -2.41, 2.26, 0.03], ["Si", 2.04, 0.85, 2.47], ["N", -2.24, 1.87, -1.66], ["Si", -0.74, 2.2, 2.44], ["Si", -0.71, 2.22, -2.43], ["N", 0.51, 1.25, 3.2], ["Si", 3.0, 2.07, 0.03], ["N", -3.09, -0.7, -2.14]]}}}, "notes": {"on all the methods": ["Charges from +2 to −2 were calculated, in a supercell of 84 atoms whose images lie 10.9 Å apart. There, at one mean-value k-point, away from Γ, VASP relaxed 67 defect structures with PBEsol, and then, with r²SCAN, the best at each charge that the defect held. A relaxation stops, often at its first step in the second functional, once it is predicted to gain under 4 meV more in the first or 8 meV in the second (16 after its first step), and that gain is counted. One that runs out of steps may have up to 50 meV left. The size correction (after Kumagai and Oba) uses a static permittivity of 5.0 to 8.9 by axis. Of the structures in PBEsol, 28 began from random distortions, at charges of 0, −1 and −2. Where PBEsol left other forms near the best there, the lowest few were relaxed in r²SCAN too. Last, four in PBEsol began from the best structure of a nearby charge. That stage found no clearly lower state that is counted. Since the first supercell's size can decide between close structures, one more of them, at a charge of −2, was relaxed in r²SCAN in a larger one too. No clearly lower state came of that.", "An electron that might trap itself beside it wasn't sought.", "Every value leaves out spin–orbit coupling, which in r²SCAN hardly changes the host's gap.", "The host was relaxed with its symmetry kept. On a coarser k-mesh that both codes took, VASP's gap with the supercell's PAW files differs from our DFT code's in HSE06 by +0.001 eV (+0.0%), and in DD-RSH-CAM by +0.026 eV (+0.4%).", "DD-RSH-CAM's share of exact exchange comes from the electronic permittivity in r²SCAN, and wasn't made self-consistent. Fitted to the screening in the random-phase approximation on r²SCAN's bands, its inverse range is 1.31 Å⁻¹.", "The search can still miss a lower structure. In 91 settled defects of a random sample, twelve further random starting structures at each charge that they held lowered the least energy at some Fermi level by over 0.1 eV in 11, in r²SCAN's first supercell. The median of those falls was 0.4 eV (17% of the gap), and the largest 1.9 eV. Counting unstable charges too, 27 of 424 states fell by over 0.1 eV. This record's values include no such further random structures.", "To scale any error here, 0.1 eV is 1.7% of this crystal's gap in HSE06. The tests and other runs of ours that the methods' notes cite mostly used earlier builds of the programs."], "on r²SCAN": ["Aligned by the mean electrostatic potential, HSE06's valence-band top lies 0.61 eV below r²SCAN's, and its conduction-band bottom 0.23 eV above r²SCAN's, whose gap is 4.94 eV with the supercell's settings. Unless it is said below, a deep level stays put while those edges move, so its depth changes by that edge's shift.", "With r²SCAN, VASP also relaxed the states that are stable or nearly so in a larger supercell, of 168 atoms whose images lie 13.9 Å apart, and corrected them likewise. That changed their energies by +0.05 eV at +1 with the hole trapped, +0.04 eV at 0, +0.05 eV at −1 and +0.13 eV at −2. The results include those changes, while the structures and the relaxation that follows a capture are the first cell's. Any other charge takes the change of the nearest one that was repeated without a trapped carrier. Counting from the valence-band top, the first cell alone gave (+1/0) at 0.41 eV; (0/−1) at 2.41 eV; (−1/−2) at 2.45 eV. Not all of that is settled. A still larger cell might move the formation energy by up to as much again, either way.", "At a charge of 0, it has 4 N at 2.09 to 2.13 Å, where Si had 4 N at 1.69 to 1.73 Å, and lies 0.4 Å off the site, and one N atom has moved 1.1 Å away from the defect's site. At a charge of −1, with one unpaired electron and 73% of the atoms' spin on two N and one Pb, it has 4 N at 2.23 to 2.41 Å, where Si had 4 N at 1.69 to 1.73 Å, and lies 0.8 Å off the site, and one N atom has moved 1.7 Å away from the defect's site. At a charge of −2, it has 3 N at 2.30 to 2.36 Å, where Si had 4 N at 1.69 to 1.73 Å (of which 1 N is now 2.87 Å away), and lies 1.0 Å off the site, and one N atom has moved 2.2 Å away from the defect's site. At a charge of +1 the defect has the localised hole. 58% of its orbital is on one N, with 9% on another N nearby. The first N's 2 bonds to Si, of 1.70 Å, lengthen by 0.04 Å, and its bond to Pb, of 2.12 Å, lengthens by 0.12 Å. Farther out, two N at 2.81 to 3.50 Å move most, by 0.33 to 0.39 Å.", "By these energies the crystal can't form from N₂ at 1000 K and 1 bar (−1.03 eV for N), so, of the growths that its competing phases allow, the one that needs the least of that gas is taken, whether or not it is the best. These energies put the crystal 82 meV per atom above its competing phases of other formulas, so it is taken as level with them, which narrows the chemical potentials' range or fixes them.", "At a charge of −1 the defect can capture an electron from the conduction-band bottom, which frees 3.25 eV. The atoms then move, by 4.2 amu^½ Å in mass-weighted distance, and give 1.10 eV to phonons, so the emission peaks at 2.14 eV. Of that relaxation, 0.27 eV is the correction for the cell's size, mostly for the ions' polarisation beyond it. The motion and its forces are only those within the cell. By the forces that set off that motion, the phonons' mean energy is 82 meV. That makes the band 0.71 eV wide at half its height in the cold, and 0.74 eV at 300 K. The two states' parabolas cross 1.0 eV up, which is the classical barrier to capture without light. Any error in HSE06's gap passes into these energies. Stiff modes rule the phonons' mean energy, and far softer ones the atoms' motion, so that Huang–Rhys factor can't be trusted. The electron is taken from its band's edge, though by this method it first traps itself in this crystal, by 1.38 eV, which would lower the zero-phonon line by as much. In our tests of an earlier version of this method in GaN, emission peaks were 0.15 to 0.9 eV too low, or 4 to 26% of its gap.", "Spin–orbit coupling is left out, and could move a level in the 6p shell of Pb by half an eV or more, though hardly one in its 6s shell.", "A hole traps itself beside it by 0.40 eV, and in the perfect crystal by 0.30 eV, so the defect hardly binds it, and the energy and levels at a charge of +1 aren't counted.", "These numbers aren't settled, and are only for information. With the Fermi level at the valence-band top, the formation energy came out at 4.09 eV at a charge of +2 and 3.02 eV at +1. A localised carrier's energy is from an orbital of the distorted cell without it, and moves with its band edge from r²SCAN to HSE06. Counted from the valence-band top, the runs put the level (+1/0) at 0.40 eV.", "With the Fermi level less than 1.58 eV below the conduction-band bottom its energy is below zero, so it would form until it had pushed the Fermi level back. No growth is in equilibrium with so unstable a crystal. ", "The supercell's shape and volume were held, and the strain around this Pb reaches its images, so the formation energies may be too high or too low.", "The charge −1 is stable by only 0.05 eV, which is within this method's error, so it may not be stable at all. HSE06 often makes so wide a gap too narrow, by a few tenths of an eV or, in the widest, by over 2 eV, so levels may lie further from one edge or both than is given, and one just inside the true gap may be missed. The edges' error also passes into the formation energies of charged states, and of those with a shallow or localised carrier.", "The chemical potentials rest on energies at 0 K in r²SCAN, by our DFT code, of the elements, the host and any competing phases, each relaxed within its symmetry and searched for lower magnetic states in small cells. Those phases were picked from lists of known and predicted crystals by earlier calculations and learned potentials' estimates, so one may have been missed. Unmeasured cells that seem to be only the host with a little of the guest weren't counted.", "Only the nearest neighbours are listed, so longer bonds may be left out."], "on HSE06": ["Our DFT code then relaxed the perfect cell and six of the defect's structures in HSE06, on the same lattice. The perfect cell's atoms moved by up to 0.01 Å, which gained 0.07 eV, and the defect's structures were given the same moves beforehand. The valence-band top and the gap of 5.78 eV are HSE06's by our DFT code for the crystal's own cell, whose atoms were relaxed likewise, but on a k-mesh and with its symmetry kept. That widened the gap by 0.01 eV.", "At each structure's end our DFT code searched for a lower electronic state, with the net spin free. The atoms were held in that search, so it can miss a state that is lower only once they have moved. For the states that count it found none more than 0.03 eV lower.", "With r²SCAN, VASP also relaxed the states that are stable or nearly so in a larger supercell, of 168 atoms whose images lie 13.9 Å apart, and corrected them likewise. That changed their energies by +0.05 eV at +1, +0.04 eV at 0, +0.05 eV at −1 and +0.13 eV at −2. HSE06 wasn't run in that cell, and its energies at those charges are given the same changes. Any other charge takes the change of the nearest one that was repeated without a trapped carrier. Where its own hole is spread and not trapped, that state takes the change of the one without it.", "Its levels in HSE06 aren't settled, since the study in r²SCAN, with self-interaction taken out, traps a hole on it, and the hybrid binds it less than that study does, and by under 0.6 eV if at all, starting from a structure from that study.", "Counting from the valence-band top, the study from r²SCAN's energies, in HSE06's gap of 5.77 eV on r²SCAN's structure, has (+1/0) at 0.40 eV; (0/−1) at 2.42 eV; (−1/−2) at 2.53 eV. That study's energy at a charge of +1 isn't plain r²SCAN's, whose self-interaction tends to spread a carrier. The trapped hole's energy is taken from its orbital, as calculated in the same structure without that carrier. Not all of that study's levels are settled.", "These further numbers aren't settled. By HSE06's own states, at +2, +1, 0, −1 and −2, (+1/0) lies 0.10 eV inside the valence band, and (0/−2) lies 2.55 eV above the valence-band top."], "on DD-RSH-CAM": ["Our DFT code then relaxed the perfect cell and six of the defect's structures in DD-RSH-CAM, on the same lattice. The perfect cell's atoms moved by up to 0.05 Å, which gained 0.36 eV, and the defect's structures were given the same moves beforehand. The valence-band top and the gap of 7.46 eV are DD-RSH-CAM's by our DFT code for the crystal's own cell, whose atoms were relaxed likewise, but on a k-mesh and with its symmetry kept. That widened the gap by 0.04 eV. DD-RSH-CAM's share of exact exchange falls from 100% at short range to 30% at long range, which is the inverse of the crystal's electronic permittivity, and is half way between at 0.4 Å.", "The study in r²SCAN has these doubts. A hole traps itself beside it by 0.40 eV, and in the perfect crystal by 0.30 eV, so the defect hardly binds it, and the energy and levels at a charge of +1 aren't counted. The hybrid started only from its structures, so a level beside a charge of +1 isn't settled here either.", "At each structure's end our DFT code searched for a lower electronic state, with the net spin free. The atoms were held in that search, so it can miss a state that is lower only once they have moved. For the states that count it found none more than 0.03 eV lower.", "With r²SCAN, VASP also relaxed the states that are stable or nearly so in a larger supercell, of 168 atoms whose images lie 13.9 Å apart, and corrected them likewise. That changed their energies by +0.05 eV at +1, +0.04 eV at 0, +0.05 eV at −1 and +0.13 eV at −2. DD-RSH-CAM wasn't run in that cell, and its energies at those charges are given the same changes. Any other charge takes the change of the nearest one that was repeated without a trapped carrier. Where its own hole is spread and not trapped, that state takes the change of the one without it.", "As the Fermi level rises through the gap, the defect's charge seems to go from +1 to 0, then −2. (+1/0) isn't settled, and came out 0.82 eV above the valence-band top and 6.64 eV below the conduction-band bottom. (0/−2) lies 3.62 eV above the valence-band top and 3.84 eV below the conduction-band bottom. It takes more than one electron at once, but there the charge −1 lies 0.09 eV higher, so near that a negative U isn't shown.", "Counting from the valence-band top, the study from r²SCAN's energies, in HSE06's gap of 5.8 eV, has (+1/0) at 0.40 eV; (0/−1) at 2.42 eV; (−1/−2) at 2.53 eV. That puts (+1/0) 5.37 eV, (0/−1) 3.35 eV and (−1/−2) 3.25 eV below HSE06's conduction-band bottom. That study's energy at a charge of +1 isn't plain r²SCAN's, whose self-interaction tends to spread a carrier. The trapped hole's energy is taken from its orbital, as calculated in the same structure without that carrier. Not all of that study's levels are settled.", "At a charge of 0, it has 4 N at 2.05 to 2.08 Å, where Si had 4 N at 1.69 to 1.73 Å, and lies 0.3 Å off the site, and one N atom has moved 1.0 Å away from the defect's site. At a charge of +1, with one unpaired electron and 73% of the atoms' spin on one N, it has 4 N at 2.03 to 2.23 Å, where Si had 4 N at 1.69 to 1.73 Å, and lies 0.5 Å off the site, and one N atom has moved 1.0 Å away from the defect's site. At a charge of −2, it has 3 N at 2.27 to 2.33 Å, where Si had 4 N at 1.69 to 1.73 Å (of which 1 N is now 2.89 Å away), and lies 0.9 Å off the site, and one N atom has moved 2.2 Å away from the defect's site.", "The defect's own relaxation in DD-RSH-CAM gained 0.30 eV at +2, 0.21 eV at +1, 0.20 eV at 0, 0.18 eV at −1 and 0.11 eV at −2. With self-interaction taken out, the study in r²SCAN traps a hole 0.40 eV from the valence-band top, at a charge of +1. Methods can differ by half an eV or more on such a carrier, even on one structure.", "The following capture's numbers are only for information, and aren't settled, since one of its two states isn't counted as stable. At a charge of 0 the defect can capture an electron from the conduction-band bottom, which frees 3.75 eV. The atoms then move, by 6.1 amu^½ Å in mass-weighted distance, and give 1.74 eV to phonons, so the emission peaks at 2.02 eV. Of that relaxation, 0.26 eV is the correction for the cell's size, mostly for the ions' polarisation beyond it. The motion and its forces are only those within the cell. By the forces that set off that motion, the phonons' mean energy is 86 meV, and so the Huang–Rhys factor is 20. That makes the band 0.91 eV wide at half its height in the cold, and 0.94 eV at 300 K. The two states' parabolas cross 0.58 eV up, which is the classical barrier to capture without light. Any error in DD-RSH-CAM's gap passes into these energies. This capture is at the level (0/−1), 3.71 eV above the valence-band top and 3.75 eV below the conduction-band bottom. That isn't among the levels above, since the state at a charge of −1 misses being stable by 0.09 eV where it comes nearest. In that state, with one unpaired electron and 72% of the atoms' spin on one Pb and two N, it has 4 N at 2.18 to 2.33 Å, where Si had 4 N at 1.69 to 1.73 Å, and lies 0.6 Å off the site, and one N atom has moved 1.6 Å away from the defect's site.", "Spin–orbit coupling is left out, and could move a level in the 6p shell of Pb by half an eV or more, though hardly one in its 6s shell.", "The search can miss holes that are trapped on separate anions, and the hybrid was given a further start for them only where its notes say so, on one choice of atoms. So a state with several holes may lie lower than any here, by some tenths of an eV or more, which would move or add levels on the valence band's side.", "Only the nearest neighbours are listed, so longer bonds may be left out."]}, "run_times": ["HSE06 single point, with a search for lower states, in our DFT code (84 atoms): 262 s on 8 vCPUs (AMD EPYC).", "HSE06 relaxation, with a search for lower states, in our DFT code, 7 runs (84 atoms): 236 to 2,656 s each on 8 vCPUs (AMD EPYC, Intel Xeon).", "HSE06 band edges of the host in our DFT code (14 atoms): 15 s on 16 vCPUs (AMD EPYC).", "HSE06 relaxation of the host's own cell in our DFT code (14 atoms): 46 s on 8 vCPUs (Intel Xeon).", "HSE06 band edges of the host in our DFT code (14 atoms): 40 s on 8 vCPUs (AMD EPYC).", "DD-RSH-CAM single point, with a search for lower states, in our DFT code, 2 runs (84 atoms): 283 to 948 s each on 8 vCPUs (AMD EPYC, Intel Xeon).", "DD-RSH-CAM relaxation, with a search for lower states, in our DFT code, 7 runs (84 atoms): 471 to 4,018 s each on 8 vCPUs (AMD EPYC, Intel Xeon).", "DD-RSH-CAM band edges of the host in our DFT code (14 atoms): 22 s on 16 vCPUs (AMD EPYC).", "DD-RSH-CAM relaxation of the host's own cell in our DFT code (14 atoms): 86 s on 8 vCPUs (AMD EPYC).", "DD-RSH-CAM band edges of the host in our DFT code (14 atoms): 120 s on 8 vCPUs (Intel Xeon).", "r²SCAN single point, with a search for lower states, in our DFT code, 5 runs (84 atoms): 35 to 202 s each on 8 vCPUs (AMD EPYC, Intel Xeon).", "r²SCAN single point of a reference in our DFT code, 2 runs (1 to 2 atoms): 3 s each on 8 vCPUs (AMD EPYC).", "G₀W₀ of the host in our DFT code (14 atoms): 20 s on 16 vCPUs (Intel Xeon).", "G₀W₀ of a doped supercell in our DFT code, 2 runs (84 atoms): 49 to 66 s each on 16 vCPUs (AMD EPYC, Intel Xeon)."]}